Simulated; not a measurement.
{"formula": "Mg3(BO3)2", "space_group": "Pnnm", "property": "the electronic and static permittivities, Born charges and optical vibrations at Γ", "method": {"name": "the dielectric response, starting from the crystal as relaxed in PBE+D3", "program": "our DFT code", "run_in": "PBE+D3", "as_run": ["Our DFT code calculated the response to a field and the vibrations at Γ by perturbation theory in PBE+D3, for the relaxed crystal."], "by_quantity": ["birefringence: PBE+D3, of the electrons alone, at long wavelengths; in size", "refractive index: PBE+D3, of the electrons alone, at long wavelengths"], "in_general": "Perturbation theory gives the electronic permittivity and, except in most magnets, the Born charges. Where it can't take the ground state's functional, another stands in. Harmonic vibrations give the ions' part. Against measurements, r²SCAN's electronic permittivity was typically 5% off (HSE06's 2%), at worst 31% high or 66% low, and the top frequency 3%. Across 120 crystals, r²SCAN's static permittivity was typically 4% off below 20, and 21% above. Our DFT code gives the electrons' response and force constants. A repeat uses VASP. Our own scripts take slopes where runs give only forces or Berry phases, impose symmetry and sum rules, find the modes, and apply Gonze and Lee's formulas."}, "notes": ["Our DFT code calculated the response to a field and the vibrations at Γ by perturbation theory in PBE+D3, for the relaxed crystal."], "values": {"electronic_permittivity": 2.9, "static_permittivity": 7.5, "refractive_index": 1.702, "birefringence": 0.022, "lowest_optical_vibration_at_Γ_in_cm⁻¹": 150, "highest_vibration_at_Γ_without_the_longitudinal_shift_in_cm⁻¹": 1294, "highest_vibration_at_Γ_with_the_longitudinal_shift_in_cm⁻¹": 1388}, "structure": {"cell": {"a": 4.511, "b": 5.402, "c": 8.433}, "sites": [["Mg", "2a", 0, 0, 0], ["Mg", "4f", 0, 0.5, 0.187], ["B", "4g", 0.4535, 0.2565, 0], ["O", "4g", 0.2507, 0.678, 0], ["O", "8h", 0.2022, 0.7045, 0.3605]], "relaxed_in": "PBE+D3", "starting_structure": "a measured one from the Crystallography Open Database"}, "notes_on_the_results": {"notes": ["Electronic permittivity ε∞, with the ions held: 2.95 along a, 2.88 along b and 2.87 along c, with a mean of 2.90. Well below the gap and above the vibrations, the mean gives a refractive index of 1.702, and the birefringence is 0.022.", "Born charges in e, as means over directions: Mg1 +2.01 (principal values +1.60, +2.15 and +2.28), Mg2 +2.13, B +2.08 (principal values +1.31, +2.29 and +2.64), O1 −1.79 (principal values −2.46, −1.66 and −1.26), O2 −1.71 (principal values −2.26, −1.50 and −1.39).", "Static permittivity, with the ions free and the cell held: 7.81 along a, 7.36 along b and 7.27 along c, with a mean of 7.48. Of the 4.58 that the ions add to the mean, 0.84 comes from the vibration at 361 cm⁻¹ (kinetic energy 59% Mg and 39% O), 0.73 from that at 334 cm⁻¹ (72% Mg and 22% O) and 0.53 from that at 419 cm⁻¹ (51% Mg and 46% O). The lowest vibration that adds 0.1 or more is at 150 cm⁻¹ (59% O, 28% Mg and 13% B), and adds 0.16. The polar vibrations' mean frequency, weighted by what each adds and taken over inverse squares, is 335 cm⁻¹.", "Optical vibrations at Γ, without the longitudinal shift, run from 150 to 1294 cm⁻¹, and number 63. The lowest one's kinetic energy is 59% O, 28% Mg and 13% B, and the highest one's 70% B and 29% O. With the field that a long polar wave brings, the highest frequency in any direction is 1388 cm⁻¹."]}, "run_times": {"this_calculation": ["Our DFT code, PBE+D3 DFPT Γ-point phonons, permittivity and Born charges with their ground state (22 atoms, 48 k-points): 3.2 min on 16 vCPUs (Intel Xeon)."]}}